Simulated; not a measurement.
{"material": "amorphous SiO₂/largely crystalline HfO₂ with an oxide layer of 75% Pm and 25% Mg", "family": "dipole layers between amorphous silica and largely crystalline hafnia", "design": {"dopant": "Pm", "codopant": "Mg", "share": 25}, "added_cations_1e14_per_cm2": {"Mg": 1.81, "Pm": 5.44}, "method": "Learned potentials made this structure. NEP89 quenched the two films, and PET-MAD relaxed them, and then, with every mass set to 25 u, melted the middle of the stack at 5000 K, held it at 3200 K for 4.5 ps, cooled it to 1400 K in 9 ps and then to 100 K, and relaxed it. r²SCAN in our DFT code at 500 eV (PAW, Γ point, dipole correction) then relaxed it for up to 12 steps, towards 0.12 eV/Å. Atoms tagged 0 stayed where the potentials put them, and those tagged 2 moved as one body. The undoped stacks' and crystalline oxides' values were calculated beforehand in our DFT code, with the same PAW files. A threshold shift is the vacuum step of a blank, which is the same stack with a layer of HfO₂, less this stack's. The learned potential is poor for open 4f shells, so it melted La in place of Pm, and only the DFT relaxation tells the two apart. There Pm is trivalent, with its 4f electrons held in the core, so their levels are left out of the gap.", "check_against_measurements": "This method missed its check: for six elements, differences between mean shifts were 0.32 V off, where 0.25 was allowed and predicting no change gives 0.44. That supports a large change's direction, and not its size. The other quantities are unchecked. No measured shift was compared for Pm.", "limits": "There is no silicon channel, gate metal or fixed charge, and the layer was put at the interface by hand. The potentials have no explicit long-range electrostatics. PET-MAD's energies favour large dipoles more than r²SCAN's do, so it probably exaggerates differences between layers. The slab's free faces can set its gap. The melt's height is fixed by an assumed volume for each oxide, which the added thickness mostly repeats.", "note": "This is one small glass. Its step scatters from glass to glass by 0.6 to 1.2 V, depending on the layer, so only the mean of many is a prediction. A state's shares are as our DFT code divides it among the atoms, and another division would give other shares.", "caution": "Some of these results are doubtful; see the notes after them.", "zero_of_the_shifts": "The blank only adds HfO₂ to HfO₂, which should shift nothing, yet its vacuum step lies 0.26 ± 0.05 V from that of the stack with no layer, for an unknown cause. So the zero of these shifts is unsure by about that much, and those from the blank were mostly more negative than the measured ones.", "threshold_shift_of_all_cells_V": {"mean": -0.619, "standard_error": 0.078, "cells": 128, "mean_from_the_stack_with_no_layer": -0.355}, "r2SCAN": {"vacuum_step_hafnia_less_silica_eV": -1.621, "slab_gap_eV": 4.166, "highest_filled_state_shares": {"O": 0.95, "Si": 0.04, "Hf": 0.0, "Mg": 0.0, "Pm": 0.01}, "lowest_empty_state_shares": {"O": 0.39, "Si": 0.0, "Hf": 0.61, "Mg": 0.0, "Pm": 0.0}, "threshold_shift_V": 0.45, "largest_force_left_eV_per_angstrom": 0.111, "dopants": {"Mg": {"effective_coordination_number": 4.37, "oxygen_bond_angstrom": 2.067, "share_of_its_oxygens_on_Si": 0.7, "share_of_its_oxygens_on_Hf": 0.5}, "Pm": {"effective_coordination_number": 5.24, "oxygen_bond_angstrom": 2.368, "share_of_its_oxygens_on_Si": 0.64, "share_of_its_oxygens_on_Hf": 0.32}}, "Si_O_Si_bridges": 40, "oxygens_on_one_Si": 16, "O_O_bonds": 0}, "structure_from_the_learned_potentials": {"cell_angstrom": [10.5, 10.5, 29.0], "elements": "O O O O O Si Si O O O O O O O Si O O Si O O O Si Si Si Si O O Si O O O Si O Si O O O O O O O Si O O O Si O Si O O Si Si O O Si O Si O O Si Si O O O Si O Si O O Si O Si Hf Hf Hf Hf Hf O O O O Hf O O Hf O Hf Hf Hf O O O O Hf O Hf O O O O O O O O O O O O O O O Hf Hf O Hf O Hf O O O Hf O Hf O O O O Hf O Hf O Hf Hf Hf O O O O O O O O O Hf Mg Pm O O O Pm Pm O O Pm Mg O O O Pm O O Pm O", "tags": "1110111100111110000111101000101100000110110110000100000100101100011000012121212121222121221112221112222122112112122122121111221111112122122122111111111111111111111", "positions_angstrom": [[3.531, 9.348, 12.844], [4.876, 0.453, 14.588], [2.121, 4.602, 10.057], [6.349, 4.383, 5.764], [6.799, 8.958, 9.256], [4.29, 4.091, 16.244], [1.775, 3.833, 11.448], [2.352, 10.452, 10.284], [3.03, 7.819, 6.117], [0.044, 4.913, 8.495], [1.337, 2.321, 11.089], [7.764, 4.695, 11.128], [10.337, 0.368, 9.958], [5.17, 5.126, 11.086], [2.723, 8.053, 12.196], [4.617, 9.996, 6.285], [5.6, 1.878, 5.771], [1.66, 4.864, 8.551], [2.139, 3.711, 7.519], [5.469, 2.964, 16.238], [7.077, 7.017, 11.771], [4.731, 3.635, 11.596], [2.503, 9.043, 9.434], [7.954, 4.515, 6.029], [6.588, 5.856, 10.761], [3.749, 8.804, 8.466], [10.024, 2.492, 7.45], [2.183, 3.877, 5.898], [6.935, 2.715, 9.617], [4.959, 3.397, 7.844], [0.947, 4.759, 12.456], [8.01, 3.09, 10.763], [3.728, 3.622, 5.468], [8.817, 10.15, 6.165], [9.662, 0.844, 5.433], [1.021, 2.878, 5.303], [1.15, 9.013, 8.463], [5.714, 3.25, 12.776], [6.547, 6.319, 9.226], [2.187, 6.271, 7.956], [8.107, 1.961, 11.876], [5.013, 9.694, 13.564], [5.723, 0.973, 8.243], [9.528, 8.451, 9.943], [2.835, 7.924, 10.585], [6.803, 7.678, 8.316], [1.872, 5.429, 5.489], [10.202, 9.527, 8.947], [5.679, 7.827, 7.147], [6.181, 10.167, 12.573], [5.149, 3.364, 6.216], [10.038, 2.383, 5.822], [9.385, 9.998, 7.666], [8.171, 4.303, 7.644], [5.798, 0.552, 6.661], [4.536, 2.597, 10.325], [9.48, 3.697, 8.392], [8.848, 3.365, 5.282], [0.753, 0.248, 12.498], [4.233, 8.568, 6.952], [0.234, 9.349, 13.198], [9.382, 3.179, 9.903], [7.244, 10.468, 6.282], [8.555, 5.945, 5.512], [9.135, 7.288, 6.231], [3.228, 3.771, 12.267], [5.486, 2.399, 9.005], [8.223, 7.359, 7.59], [0.26, 7.228, 6.409], [1.817, 6.752, 6.445], [8.934, 8.699, 5.43], [1.08, 0.734, 10.976], [0.86, 1.312, 23.281], [5.278, 4.69, 19.556], [3.455, 3.063, 22.196], [10.269, 8.354, 19.54], [8.703, 6.562, 22.173], [3.668, 3.143, 20.014], [2.338, 4.811, 21.901], [6.21, 10.002, 19.919], [7.583, 4.813, 21.888], [2.551, 3.01, 18.276], [4.826, 3.067, 23.67], [7.268, 10.057, 23.706], [6.12, 1.311, 23.292], [8.858, 10.026, 20.044], [3.456, 6.564, 22.194], [7.242, 2.694, 17.439], [8.701, 10.062, 22.172], [2.012, 3.06, 23.718], [4.075, 4.753, 17.793], [0.913, 6.68, 19.848], [1.897, 6.41, 16.329], [6.12, 4.812, 23.29], [10.07, 3.062, 23.648], [0.864, 4.81, 23.283], [6.208, 0.863, 17.669], [8.68, 1.226, 18.097], [3.72, 1.282, 18.197], [4.865, 1.319, 21.711], [4.865, 8.313, 21.71], [7.269, 6.562, 23.704], [2.011, 6.563, 23.71], [9.47, 5.632, 17.763], [7.584, 8.312, 21.886], [10.112, 1.316, 21.692], [1.416, 4.589, 18.625], [9.36, 3.153, 19.949], [10.113, 8.316, 21.693], [3.634, 8.201, 18.041], [3.668, 9.974, 20.024], [6.122, 8.31, 23.288], [7.618, 6.585, 18.143], [7.268, 3.064, 23.706], [0.864, 8.313, 23.281], [3.69, 6.457, 19.974], [3.453, 10.066, 22.193], [4.824, 10.066, 23.665], [8.849, 6.628, 20.027], [2.01, 10.063, 23.714], [2.376, 10.046, 18.385], [1.154, 8.336, 17.97], [5.115, 1.195, 19.62], [5.336, 8.344, 14.419], [10.071, 6.564, 23.648], [4.824, 6.564, 23.67], [1.148, 1.638, 18.397], [5.023, 8.192, 19.562], [9.043, 6.358, 13.852], [2.297, 6.566, 18.358], [4.338, 5.142, 15.041], [10.15, 5.031, 19.541], [8.701, 3.063, 22.173], [10.053, 1.253, 19.554], [2.337, 1.315, 21.898], [10.112, 4.811, 21.695], [2.974, 3.089, 16.249], [2.339, 8.316, 21.9], [4.863, 4.817, 21.71], [0.838, 10.08, 19.768], [10.068, 10.068, 23.647], [7.584, 1.312, 21.895], [8.948, 8.434, 17.95], [7.547, 9.953, 18.415], [4.182, 1.169, 16.25], [7.82, 9.872, 10.996], [2.755, 10.258, 16.434], [6.194, 6.482, 19.724], [0.653, 8.979, 14.71], [9.989, 7.112, 15.88], [6.882, 1.771, 13.973], [9.199, 9.068, 12.815], [6.23, 2.848, 19.556], [9.662, 6.598, 11.811], [2.744, 5.1, 13.761], [6.38, 8.316, 18.02], [6.832, 4.684, 18.024], [3.108, 6.85, 13.154], [6.628, 6.406, 14.198], [1.078, 8.214, 12.308], [7.607, 6.764, 16.124], [3.035, 8.268, 15.485], [8.039, 2.61, 15.697]]}, "structure_after_r2SCAN": {"cell_angstrom": [10.5, 10.5, 29.0], "elements": "O O O O O Si Si O O O O O O O Si O O Si O O O Si Si Si Si O O Si O O O Si O Si O O O O O O O Si O O O Si O Si O O Si Si O O Si O Si O O Si Si O O O Si O Si O O Si O Si Hf Hf Hf Hf Hf O O O O Hf O O Hf O Hf Hf Hf O O O O Hf O Hf O O O O O O O O O O O O O O O Hf Hf O Hf O Hf O O O Hf O Hf O O O O Hf O Hf O Hf Hf Hf O O O O O O O O O Hf Mg Pm O O O Pm Pm O O Pm Mg O O O Pm O O Pm O", "tags": "1110111100111110000111101000101100000110110110000100000100101100011000012121212121222121221112221112222122112112122122121111221111112122122122111111111111111111111", "positions_angstrom": [[3.372, 9.176, 12.706], [4.749, 0.321, 14.303], [2.108, 4.542, 10.045], [6.349, 4.383, 5.764], [6.784, 8.945, 9.26], [4.052, 3.905, 15.922], [1.68, 3.801, 11.43], [2.33, 10.378, 10.319], [3.03, 7.819, 6.117], [0.044, 4.913, 8.495], [1.31, 2.252, 11.128], [7.7, 4.664, 11.063], [10.312, 0.356, 9.96], [5.067, 5.149, 11.003], [2.567, 7.878, 12.058], [4.617, 9.996, 6.285], [5.6, 1.878, 5.771], [1.66, 4.864, 8.551], [2.139, 3.711, 7.519], [5.161, 2.72, 15.944], [6.991, 6.969, 11.683], [4.607, 3.689, 11.586], [2.491, 9.001, 9.42], [7.954, 4.515, 6.029], [6.514, 5.814, 10.667], [3.749, 8.804, 8.466], [10.024, 2.492, 7.45], [2.183, 3.877, 5.898], [6.925, 2.747, 9.526], [4.959, 3.397, 7.844], [0.736, 4.714, 12.341], [7.969, 3.058, 10.702], [3.728, 3.622, 5.468], [8.817, 10.15, 6.165], [9.662, 0.844, 5.433], [1.021, 2.878, 5.303], [1.15, 9.013, 8.463], [5.64, 3.399, 12.765], [6.518, 6.28, 9.144], [2.187, 6.271, 7.956], [7.952, 1.87, 11.77], [4.89, 9.509, 13.35], [5.723, 0.973, 8.243], [9.486, 8.451, 9.913], [2.783, 7.782, 10.469], [6.803, 7.678, 8.316], [1.872, 5.429, 5.489], [10.202, 9.527, 8.947], [5.679, 7.827, 7.147], [6.08, 9.997, 12.38], [5.149, 3.364, 6.216], [10.038, 2.383, 5.822], [9.385, 9.998, 7.666], [8.171, 4.303, 7.644], [5.798, 0.552, 6.661], [4.533, 2.585, 10.347], [9.48, 3.697, 8.392], [8.848, 3.365, 5.282], [0.67, 0.12, 12.485], [4.233, 8.568, 6.952], [0.122, 9.178, 13.054], [9.378, 3.162, 9.905], [7.244, 10.468, 6.282], [8.555, 5.945, 5.512], [9.135, 7.288, 6.231], [3.113, 3.775, 12.273], [5.459, 2.394, 9.001], [8.223, 7.359, 7.59], [0.26, 7.228, 6.409], [1.817, 6.752, 6.445], [8.934, 8.699, 5.43], [1.054, 0.671, 10.993], [0.42, 1.045, 22.854], [4.916, 4.422, 19.197], [3.014, 2.795, 21.769], [9.89, 8.084, 19.124], [8.262, 6.295, 21.746], [3.25, 2.879, 19.594], [1.898, 4.544, 21.474], [5.802, 9.735, 19.542], [7.143, 4.546, 21.461], [2.183, 2.771, 17.827], [4.385, 2.799, 23.243], [6.827, 9.79, 23.279], [5.679, 1.044, 22.865], [8.466, 9.756, 19.64], [3.015, 6.297, 21.766], [6.928, 2.442, 17.122], [8.26, 9.795, 21.745], [1.571, 2.793, 23.29], [3.738, 4.506, 17.465], [0.536, 6.412, 19.44], [1.621, 6.082, 15.819], [5.68, 4.545, 22.863], [9.629, 2.795, 23.221], [0.424, 4.543, 22.856], [5.843, 0.627, 17.337], [8.324, 0.913, 17.685], [3.332, 1.048, 17.765], [4.424, 1.051, 21.284], [4.425, 8.045, 21.282], [6.828, 6.295, 23.277], [1.57, 6.296, 23.283], [9.14, 5.408, 17.363], [7.144, 8.044, 21.458], [9.671, 1.048, 21.264], [1.038, 4.333, 18.194], [8.951, 2.889, 19.486], [9.672, 8.049, 21.266], [3.262, 7.928, 17.588], [3.25, 9.717, 19.577], [5.681, 8.043, 22.861], [7.241, 6.33, 17.769], [6.828, 2.796, 23.279], [0.423, 8.046, 22.854], [3.264, 6.228, 19.559], [3.013, 9.798, 21.766], [4.384, 9.798, 23.238], [8.461, 6.36, 19.614], [1.569, 9.796, 23.287], [1.994, 9.795, 17.918], [0.78, 8.024, 17.529], [4.718, 0.932, 19.203], [5.154, 8.157, 14.215], [9.63, 6.296, 23.22], [4.384, 6.297, 23.242], [0.771, 1.406, 17.973], [4.617, 7.932, 19.151], [8.821, 6.178, 13.681], [1.917, 6.29, 17.934], [4.22, 5.067, 14.849], [9.783, 4.766, 19.117], [8.261, 2.796, 21.746], [9.679, 0.989, 19.122], [1.896, 1.048, 21.471], [9.672, 4.544, 21.268], [2.678, 2.979, 15.797], [1.899, 8.049, 21.473], [4.422, 4.55, 21.283], [0.446, 9.813, 19.297], [9.628, 9.801, 23.22], [7.143, 1.045, 21.468], [8.584, 8.192, 17.543], [7.146, 9.685, 18.034], [3.841, 0.971, 15.844], [7.824, 9.843, 10.949], [2.459, 10.025, 16.002], [5.786, 6.235, 19.351], [0.504, 8.663, 14.527], [9.669, 6.932, 15.612], [6.592, 1.656, 13.7], [9.081, 8.93, 12.678], [5.841, 2.582, 19.219], [9.486, 6.551, 11.702], [2.305, 5.063, 13.927], [5.992, 8.055, 17.644], [6.504, 4.421, 17.698], [2.876, 6.694, 13.063], [6.367, 6.192, 13.905], [0.926, 8.082, 12.085], [7.286, 6.552, 15.805], [2.832, 8.005, 15.164], [7.75, 2.397, 15.408]]}, "notes_on_the_results": {"known_limit": "Where our DFT code holds a lanthanide's 4f shell in the core, it uses pslibrary's PAW files with an added f projector. That projector was set by agreement with VASP, so a repeat in VASP isn't wholly independent. "}, "run_times": ["melt and quench of 2 cells with the learned potential PET-MAD, 64 runs (163 atoms): 2,687 to 6,973 s each on 4 vCPUs (AMD EPYC, Intel Xeon).", "r²SCAN relaxation in our DFT code, 128 runs (163 atoms): 160 to 1,145 s each on 16 vCPUs (AMD EPYC, Intel Xeon).", "HSE06 single point in our DFT code, 4 runs (163 atoms): 549 to 961 s each on 16 vCPUs (AMD EPYC, Intel Xeon)."]}